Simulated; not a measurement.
{"formula": "Fe4O5F3", "space_group": "P1", "property": "magnetic ground state among collinear orders", "method": {"name": "r²SCAN+U (U = 2.5 eV on Fe)", "program": "dft", "known_error": "On oxides and halides with a U in our tests, it told rightly whether a magnet has a net moment or is an antiferromagnet in 158 of 184, missed measured ordered moments by 0.3 μB on average, and gave an order to 10 of 11 that really have none. Its competing phases and elements may have used any of our builds. Put on one zero, their energies agreed within 0.13 meV per atom in nine of ten, but about one magnetic run in fifty ended in another state."}, "notes": ["The moments are spins alone, and a site's is that within a sphere whose radius is about 0.4 of its atom's shortest bond.", "A label such as Fe1 counts that element's sites, in the structure's order.", "In our tests on oxides, the gap in r²SCAN with a U missed measured ones by 0.5 eV on average, and was about as often too wide as too narrow."], "caution": "Some of these results are doubtful; see the notes after them.", "structure": {"cell": {"a": 4.654, "b": 5.968, "c": 9.317, "alpha": 89.34, "beta": 85.74, "gamma": 89.21}, "sites": [["Fe", "1a", 0, 0, 0], ["Fe", "1a", 0.0025, 0.5045, 0.5139], ["Fe", "1a", 0.0125, 0.9912, 0.5096], ["Fe", "1a", 0.4546, 0.7538, 0.2364], ["Fe", "1a", 0.4787, 0.7526, 0.7307], ["Fe", "1a", 0.4996, 0.2524, 0.2576], ["Fe", "1a", 0.5494, 0.2353, 0.7687], ["Fe", "1a", 0.9715, 0.5, 0.0129], ["O", "1a", 0.1655, 0.758, 0.0942], ["O", "1a", 0.2015, 0.7446, 0.595], ["O", "1a", 0.2958, 0.4868, 0.3488], ["O", "1a", 0.2886, -0.004, 0.8572], ["O", "1a", 0.3074, 0.0142, 0.3475], ["O", "1a", 0.6809, 0.4939, 0.1625], ["O", "1a", 0.7016, 0.0117, 0.1543], ["O", "1a", 0.6978, 0.4916, 0.6597], ["O", "1a", 0.7044, -0.0027, 0.6533], ["O", "1a", 0.8197, 0.2419, 0.9152], ["F", "1a", 0.204, 0.2569, 0.1007], ["F", "1a", 0.2018, 0.2458, 0.6059], ["F", "1a", 0.2953, 0.4962, 0.8568], ["F", "1a", 0.7804, 0.7415, 0.9044], ["F", "1a", 0.8069, 0.751, 0.4033], ["F", "1a", 0.8066, 0.2497, 0.4094]], "relaxed_in": "r²SCAN+U (U = 2.5 eV on Fe)", "starting_structure": "a calculated one from the Materials Project"}, "values": {"magnetic_order": "ferrimagnetic", "kind_of_order_is_decided_in_this_method": true, "net_moment_μB_per_formula_unit": 0.0, "site_moments_μB": {"Fe1": 3.28, "Fe2": 3.89, "Fe3": 3.88, "Fe4": -3.91, "Fe5": -3.83, "Fe6": -3.4, "Fe7": -3.86, "Fe8": 3.89, "O2": 0.14, "O3": -0.05, "O4": -0.07, "O5": -0.05, "O7": -0.09, "O8": -0.1, "O9": -0.15, "F1": 0.07, "F2": 0.1, "F3": -0.03, "F4": 0.11, "F5": 0.11, "F6": 0.03}, "list_of_orders": [{"order": "the ground state's order (spins opposed in none of the Fe2–Fe3 pairs at 2.92 Å, none of the Fe1–Fe8 pairs at 3.00 Å, none of the Fe4–Fe6 pairs at 3.00 Å, all of the Fe6–Fe8 pairs at 3.42 Å, all of the Fe1–Fe7 pairs at 3.43 Å, all of the Fe3–Fe7 pairs at 3.48 Å and all of the Fe2–Fe5 pairs at 3.51 Å)", "energy_meV_per_magnetic_atom": -123}, {"order": "spins opposed in none of the Fe2–Fe3 pairs at 2.92 Å, all of the Fe1–Fe8 pairs at 3.00 Å, none of the Fe4–Fe6 pairs at 3.00 Å, all of the Fe6–Fe8 pairs at 3.42 Å, none of the Fe1–Fe7 pairs at 3.43 Å, all of the Fe3–Fe7 pairs at 3.48 Å and all of the Fe2–Fe5 pairs at 3.51 Å", "energy_meV_per_magnetic_atom": -119}, {"order": "spins opposed in none of the Fe2–Fe3 pairs at 2.92 Å, all of the Fe1–Fe8 pairs at 3.00 Å, all of the Fe4–Fe6 pairs at 3.00 Å, none of the Fe6–Fe8 pairs at 3.42 Å, none of the Fe1–Fe7 pairs at 3.43 Å, all of the Fe3–Fe7 pairs at 3.48 Å and all of the Fe2–Fe5 pairs at 3.51 Å", "energy_meV_per_magnetic_atom": -119}, {"order": "spins opposed in all of the Fe2–Fe3 pairs at 2.92 Å, none of the Fe1–Fe8 pairs at 3.00 Å, none of the Fe4–Fe6 pairs at 3.00 Å, all of the Fe6–Fe8 pairs at 3.42 Å, all of the Fe1–Fe7 pairs at 3.43 Å, all of the Fe3–Fe7 pairs at 3.48 Å and all of the Fe2–Fe5 pairs at 3.51 Å", "energy_meV_per_magnetic_atom": -103}, {"order": "parallel spins", "energy_meV_per_magnetic_atom": 0}]}, "ground_state": {"method": "r²SCAN+U", "program": "dft", "energy_above_hull_meV_per_atom": 74}, "notes_on_the_results": {"notes": ["By their coarse meshes of k-points, the list's energies can be several meV off.", "Another structure of this formula, one from the Materials Project in space group Amm2, lies 8 meV per atom below the crystal.", "Spins are parallel out to 3.12 Å, and opposed in all of the Fe2–Fe5 pairs at 3.38 Å and in all of the Fe6–Fe8 pairs at 3.39 Å.", "This is the lowest state found from 54 collinear starts. The list's distances and energies, per Fe, are from rougher runs with fewer k-points, on the structure relaxed from parallel spins. With the two compared states relaxed and with the full k-points, this state lies 137 meV per Fe below parallel spins. The list leaves out further states, from −117 up.", "The electrons with a U may settle in several states, and this is the lowest that a search found in this cell."]}}